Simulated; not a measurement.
{"formula": "NiGe2", "space_group": "Cmce", "property": "surface energy and work function", "of": {"face": "(0 0 1)", "terminations": ["2 Ge, with Ge at 0.54 Å beneath it as cut", "Ge, with 2 Ni at 0.90 Å beneath it as cut"]}, "method": {"name": "r²SCAN on a slab", "program": "dft", "known_error": "In our r²SCAN tests, work functions were 0.2 eV too low on average and up to 0.7 (37 faces of 16 crystals), and five elements' mean surface energies within 21% of measurement; compounds' are untested."}, "notes": ["The slab has no spin, so any moment that Ni would take up at the face is left out.", "The surface stress is rough: in our test on one face of a metal, it went from 0.8 to 1.9 N/m with the mesh and the thickness.", "The cut breaks 25.8 Ni–Ge (2.48 to 2.51 Å) and 6.4 Ge–Ge (2.80 Å) bonds per nm², for the two new faces together.", "The slab's two sides differ, so its energy and stress are their means, and any pair of numbers is in the order of the terminations.", "The slab is bare and stoichiometric. A learned potential (PET-OMat) chose its cut and starting positions, from which r²SCAN relaxed it, with its middle held. A reconstruction may have been missed, and no other thickness was tried.", "The remaining notes are on the crystal's structure and ground state.", "A real form can lie above another if it is made at high pressure or temperature. DFT can also misrank two forms, as r²SCAN puts rutile above anatase, and hcp Co above bcc."], "values": {"mean_surface_energy_J_per_m2": 1.0, "work_function_eV": [4.61, 4.75], "mean_tensile_surface_stress_averaged_over_directions_N_per_m": 0.1, "outer_atoms_move_out_from_slab_middle_A": [{"Ge": -0.15}, {"Ge": -0.12}]}, "structure": {"cell": {"a": 10.806, "b": 5.74, "c": 5.731}, "sites": [["Ni", "8d", 0.1156, 0, 0], ["Ge", "8e", 0.25, 0.2445, 0.25], ["Ge", "8f", 0, 0.1546, 0.3434]], "relaxed_in": "r²SCAN", "starting_structure": "a calculated one from the Materials Project", "slab": {"atoms": 24, "thickness_A": 11.5, "surface_cell": {"a": 5.74, "b": 6.12, "gamma": 118.0}}}, "ground_state": {"method": "r²SCAN", "program": "dft", "energy_above_hull_meV_per_atom": 89, "magnetic_order": "none"}, "notes_on_the_results": {"notes": ["Another cut of this face gives 0.94 J/m².", "The remaining notes are on the crystal's structure and ground state.", "Another structure of this formula, one built by analogy with a form of NiSi₂, in space group Fm-3m, lies 26 meV per atom below the crystal."]}, "run_times": {"this_property": ["The learned potential PET-OMat, first guess at the structure, which DFT may not use (12 atoms): 8 s on 4 vCPUs (Intel Xeon).", "The learned potential PET-OMat, screening and relaxations of candidate slabs, 4 runs (at most 112 atoms): from 56 s (1 face) to 4.8 min (14 faces) on 16 vCPUs (AMD EPYC), summing to 7.8 min.", "r²SCAN relaxation in a fixed cell, 6 runs (cell with vacuum): from 29 s (24 atoms, 49 k-points, 4 steps) to 2.1 min (48 atoms, 28 k-points, 6 steps) on 16 vCPUs (AMD EPYC), summing to 5.9 min.", "r²SCAN single point, 10 runs: from 18 s (12 atoms, 1,200 k-points) to 1.8 min (48 atoms, 50 k-points, cell with vacuum) on 16 vCPUs (AMD EPYC), summing to 8.0 min.", "Together these used 5.8 vCPU-hours.", "These runs were for 6 cuts of its faces together."]}}